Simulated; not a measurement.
{"formula": "ZrVCu", "space_group": "Amm2", "property": "Bader charges", "method": {"name": "r²SCAN, with Bader's analysis of the density", "program": "our DFT code", "known_error": "In our tests on over 100 crystals, our DFT code's and VASP's mean charges of an element differed by 0.01 e in the median, and by about 0.3 e at most, in perchlorates, where our DFT code's match a calculation with all the electrons."}, "notes": ["Sites are numbered by element in the order of the structure's list, and are given only where an element's atoms differ by 0.05 e or more.", "A Bader charge is not an oxidation state: in a salt it's usually smaller, and in an alloy it also counts how the atoms share the space.", "Our own script averages the atoms' charges, and gives any maximum of the density on a bond between two like atoms of a non-metal or metalloid to those atoms.", "Electrons between the atoms, as in an electride, count as an atom's unless the density has a maximum there.", "The remaining notes are on the crystal's structure and ground state.", "r²SCAN can give a metal moments that are too large, or that the real one lacks, and can choose the wrong order.", "r²SCAN's large moments on V made several metals' volumes over 5% too large in our tests."], "caution": "The crystal's structure or ground state is in some doubt; see the notes after the results.", "structure": {"cell": {"a": 8.35, "b": 5.104, "c": 9.044}, "sites": [["Zr", "4c", 0.1935, 0, 0], ["Zr", "4c", 0.3147, 0, 0.3336], ["V", "2a", 0, 0, 0.4828], ["V", "2b", 0.5, 0, 0.8186], ["V", "4d", 0, 0.2432, 0.2443], ["Cu", "4c", 0.2533, 0, 0.6584], ["Cu", "4e", 0.5, 0.2456, 0.0724]], "relaxed_in": "r²SCAN", "starting_structure": "a calculated one from the Alexandria database"}, "values": {"mean_charges_e": {"Zr": 1.12, "V": -0.1, "Cu": -1.02}, "charges_of_unlike_sites_e": {"V1": -0.28, "V2": 0.3, "V3": -0.2, "Cu1": -1.15, "Cu2": -0.9}, "mean_basin_volumes_Å3": {"Zr": 16.1, "V": 15.3, "Cu": 16.8}}, "ground_state": {"method": "r²SCAN", "program": "our DFT code", "energy_above_hull_meV_per_atom": 53, "magnetic_order": "ferrimagnetic", "kind_of_order_is_decided_in_this_method": false}, "notes_on_the_results": {"notes": ["The remaining notes are on the crystal's structure and ground state.", "The magnetic order is undecided, since the lowest states are too close to rank with confidence."]}, "run_times": {"this_property": ["Our DFT code, r²SCAN single point with Bader charges (12 atoms, 480 k-points, spin-polarised): 95 s on 16 vCPUs (AMD EPYC)."]}}